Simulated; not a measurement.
{"formula": "NaCuPtO4", "space_group": "C2/m", "property": "magnetic ground state among collinear orders", "method": {"name": "r²SCAN+U (U = 3 eV on Cu)", "program": "dft", "known_error": "It can choose the wrong order, or give one to a crystal that really has none, and on three antiferromagnets of divalent Cu in our tests, r²SCAN with a U made the strongest coupling 1.3 to 1.9 times the measured one. Its competing phases and elements may have used any of our builds. Put on one zero, their energies agreed within 0.13 meV per atom in nine of ten, but about one magnetic run in fifty ended in another state."}, "notes": ["The moments are spins alone, and a site's is that within a sphere whose radius is about 0.4 of its atom's shortest bond.", "A label such as Cu1 counts that element's sites, in the structure's order.", "The values with spin–orbit coupling rest on a further run, with no atom moved and the spins started along c. All the others leave it out.", "With a U, an order of the d orbitals can distort a crystal far more than it really does."], "caution": "Some of these results are doubtful; see the notes after them.", "values": {"magnetic_order": "antiferromagnetic", "kind_of_order_is_decided_in_this_method": false, "net_moment_μB_per_formula_unit": 0.0, "site_moments_μB": {"Cu1": [0.7, -0.7], "Pt": [0.15, -0.15], "O3": [0.1, -0.1], "O1": [0.1, -0.1], "O2": [0.16, -0.16]}, "with_spin_orbit": {"sizes_of_spin_moments_μB": {"Cu": {"from": 0.0, "to": 0.7}, "Pt": 0.14, "O": 0.1}}, "without_it_on_the_same_k_points": {"sizes_of_spin_moments_μB": {"Cu": {"from": 0.0, "to": 0.7}, "Pt": 0.15, "O": 0.11}}, "list_of_orders_from_another_structure_or_filling": [{"order": "Cu opposed to Pt (spins opposed in none of the Cu–Cu pairs at 2.88 Å, all of the Cu–Pt pairs at 3.19 Å and all at 5.17 Å) (0.5 μB on Cu)", "energy_meV_per_magnetic_atom": -19.7}, {"order": "parallel spins (0.5 μB on Cu and 0.1 μB on Pt)", "energy_meV_per_magnetic_atom": 0}, {"order": "spins opposed in all of the Cu–Cu pairs at 2.88 Å, half of the Cu–Pt pairs at 3.19 Å and half at 5.17 Å (0.5 μB on Cu)", "energy_meV_per_magnetic_atom": 13.1}, {"order": "the ground state's order (spins opposed in none of the Cu–Pt pairs at 3.19 Å and all at 5.17 Å)", "energy_meV_per_magnetic_atom": 47}]}, "structure": {"cell": {"a": 11.022, "b": 6.206, "c": 5.787, "beta": 121.09}, "sites": [["Na", "4i", 0.4104, 0, 0.6438], ["Cu", "2a", 0, 0, 0], ["Cu", "2c", 0, 0, 0.5], ["Pt", "4e", 0.25, 0.25, 0], ["O", "4i", 0.245, 0, 0.2148], ["O", "4i", 0.2775, 0, 0.8196], ["O", "8j", 0.0397, 0.2014, 0.7713]], "relaxed_in": "r²SCAN+U (U = 3 eV on Cu)", "starting_structure": "a calculated one from the Alexandria database"}, "ground_state": {"method": "r²SCAN+U", "program": "dft", "energy_above_hull_meV_per_atom": 24}, "notes_on_the_results": {"notes": ["By their coarse meshes of k-points, the list's energies can be several meV off.", "The runs in the list of orders had another structure, spin state or filling of the orbitals than the ground state, so their energies don't measure the coupling of its spins.", "The crystal's relaxation began in space group Imma with 14 atoms in the primitive cell, and didn't keep that symmetry.", "The magnetic order is undecided, since the lowest states are too close to rank with confidence. One of them has a net moment of 1.0 μB per formula unit, and the values are for another. Spins are opposed in all of the Cu1–Cu1 pairs at 5.79 Å and in none at 6.21 Å. The spins form alternating (001) layers, 5.0 Å apart.", "This is the lowest state found from 17 collinear starts. The list's distances and energies, per magnetic atom, are from rougher runs with fewer k-points, on the structure to which parallel spins first relaxed. With the two compared states relaxed and with the full k-points, this state lies 3.4 meV per magnetic atom below parallel spins. The order that is lowest in the list was relaxed too, and ended clearly higher. The list leaves out further states, from +14.3 up. The atoms that count as magnetic here are half of the Cu.", "This order ends lower than in the list, after a relaxation that strains the crystal by up to 1.1% and shifts atoms by up to 0.16 Å.", "Parallel spins gain 102 meV per magnetic atom when they are relaxed from this order's own structure. The comparison of the orders is with that state, on a finer k-mesh than the other final runs', on whose own mesh it lies 3.0 meV per magnetic atom above this one.", "The electrons with a U may settle in several states, and this is the lowest that a search found in this cell. The orbitals with a U have less symmetry than the starting structure, and the atoms were free to follow.", "The crystal comes out as a metal with its U, which suits insulators: a U favours moments, and an order of charges or orbitals that would open a gap can be missed."]}}